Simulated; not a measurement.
{"formula": "MgIrIn", "space_group": "Pmmm", "property": "optical response and colour of a metal", "method": {"name": "r²SCAN", "program": "dft", "known_error": "In our tests on 21 metals, its reflectance near 633 nm missed the measured one by 4 percentage points in the median, but by 19 to 28 in copper, TiN and AuAl₂, and in an earlier test by 38 in VN."}, "notes": ["The spectrum is that of independent particles, without local fields or spin–orbit coupling. The free electrons' damping isn't calculated, but taken as 0.1 eV. The transitions between bands are smeared by 0.1 eV, and their lifetimes, which would smooth peaks and dips, are left out.", "A reflectance is a flat surface's at normal incidence, and the colour is that of its mirror reflection in daylight. They and ε are means over polarisations. The film is free-standing and has that mean ε, and the sunlight is AM1.5G. The sphere is far smaller than the wavelength, and a value for a range is a mean over photon energy. The dip is the lowest clear local minimum from 390 to 750 nm, and its place is only rough.", "The lowest plasmon is taken as the first energy at which ε₁ rises through zero with an ε₂ under 2, or under 5 if that zero is sharp. The strongest peak of energy loss can lie far higher. Over 8 eV ε₁ often grazes zero, so the plasmon can be many eV wide, and another zero could have counted. Its energy hasn't been tested against measurement."], "caution": "The crystal's structure or ground state is in some doubt; see the notes after the results.", "structure": {"cell": {"a": 2.974, "b": 4.538, "c": 4.544}, "sites": [["Mg", "1a", 0, 0, 0], ["Ir", "1f", 0.5, 0.5, 0], ["In", "1g", 0, 0.5, 0.5]], "relaxed_in": "r²SCAN", "starting_structure": "a calculated one from the Alexandria database"}, "values": {"unscreened_plasma_energy_of_free_electrons_eV": 6.42, "least_unscreened_plasma_energy_over_polarisations_eV": 5.45, "polarisation_of_plasmon_and_onset": "along c", "lowest_plasmon_eV": 12.66, "interband_onset_eV": null, "reflectance_percent": {"450 nm": 28, "550 nm": 36, "633 nm": 41, "650 nm": 42}, "permittivity_at_633_nm": {"ε1": -1.5, "ε2": 4.8}, "dip_in_reflectance": {"wavelength_nm": 420, "reflectance_percent": 27}, "interband_ε2": {"0.5 eV": 2.5, "0.75 eV": 0.85, "1 eV": 1.2, "1.25 eV": 2.5, "1.5 eV": 3.3, "2 eV": 4.4, "3 eV": 4.6, "5 eV": 9.0}, "plasmonic_quality_−ε1/ε2_at_633_nm": 0.31, "colour_CIELAB": {"L*": 67, "a*": 1, "b*": 11, "C*": 11}, "sunlight_absorbed_by_an_opaque_piece_percent": 42, "daylight_through_a_10_nm_film_percent": 59, "width_of_hyperbolic_range_eV": 0.0, "absorption_of_a_small_sphere_in_water_um2_per_um3": {"400 to 700 nm": 27, "700 to 1350 nm": 14}, "mean_interband_ε2_from_800_to_2500_nm": 1.9}, "ground_state": {"method": "r²SCAN", "program": "dft", "energy_above_hull_meV_per_atom": 23, "magnetic_order": "none"}, "notes_on_the_results": {"notes": ["The free electrons' plasma energy is 6.42 eV (5.4 along a, 6.1 along b and 7.6 along c). The plasmon is given for light polarised along c, where the crystal conducts best. That polarisation's ε₁ first rises through zero at 2.74 eV, but with an ε₂ of 5.1 that is too damped to count as a plasmon. The lowest zero that is sharp, or has little loss, is the plasmon at 12.66 eV.", "Up to 8 eV, the mean ε₂ of the transitions between bands has local peaks of 5.3 at 2.3 eV and 15 at 4.2 eV. For light polarised along c, the ε₂ of the transitions between bands is already over 1 at 0.3 eV, the lowest energy that is looked at, so no onset is given. A clear window, in which it stays under 1 just above the plasmon, is looked for only where the plasmon lies under 5 eV.", "At 633 nm, by axis, ε is 2.5 + 5.3i along a, 0.96 + 4.4i along b and −8.0 + 4.7i along c. Depending on the polarisation, it reflects 25% along a, 25% along b and 73% along c, a contrast of 48 points.", "Between 0.5 and 5 eV, a small sphere of it in water absorbs with its most prominent peak at 2.52 eV, where its cross-section for each volume is 31 μm² per μm³ and ε is −1.5 + 5.0i for the polarisation that absorbs most. By 5 eV that cross-section has risen further, to 48. The sphere's plasmon needs ε₁ near −3.5 and a small ε₂.", "From 4.48 eV to 8 eV, the highest that is looked at, ε₁ is negative for one polarisation and positive for another, and that is the widest of several such stretches. But to count as hyperbolic it has to be larger in size than ε₂ in both, and no such range is 0.05 eV wide. Within that stretch it comes nearest at 6.00 eV, where ε is −4.8 + 5.9i along a, 2.8 + 4.3i along b and −3.5 + 7.0i along c.", "The remaining notes are on the crystal's structure and ground state.", "The crystal lies 23 meV per atom above another structure of this formula, one built by analogy with a form of MgRhIn, in space group P4_2/mmc."]}, "run_times": {"this_property": ["r²SCAN single point with independent-particle optics (3 atoms, 980 k-points, 490-point k-mesh for the optics, 45 bands, k·p interpolation between the k-points): 25 s on 4 vCPUs (AMD EPYC)."]}}